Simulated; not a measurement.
{"formula": "MgSc2S3", "space_group": "Pnma", "property": "relaxed structure and formation energy", "method": {"name": "r²SCAN", "program": "dft", "known_error": "On compounds other than oxides and halides in our tests, it missed measured formation enthalpies by 0.06 eV per atom and volumes by 1.6% on average. Its competing phases and elements may have used any of our builds. Put on one zero, their energies agreed within 0.13 meV per atom in nine of ten, but about one magnetic run in fifty ended in another state."}, "notes": ["A learned potential took the relaxation's first steps, and DFT finished it. No distortion of lower symmetry was looked for, except any that an order of spins or orbitals brings, so the crystal may be unstable against one.", "The hull is built from a list of measured and predicted phases of these elements, in the same method. Most of those were relaxed by a learned potential and then loosely by DFT, which in a few left the potential's cell as it was.", "In our tests the cohesive energies of 22 transition metals missed by 0.4 eV per atom on average, and a compound carries its elements' errors in proportion.", "The states at the Fermi level are averaged over about 0.1 eV.", "A label such as Sc1 counts that element's sites, in the structure's order.", "The formation energy is relative to hcp Mg, hcp Sc (ferromagnetic in r²SCAN, unlike the real metal; the moments lower that metal by about 40 meV per Sc atom) and orthorhombic S₈."], "structure": {"cell": {"a": 7.365, "b": 5.198, "c": 11.09}, "sites": [["Mg", "4c", 0.1218, 0.25, 0.0833], ["Sc", "4c", 0.1174, 0.25, 0.419], ["Sc", "4c", 0.1223, 0.25, 0.7458], ["S", "4c", 0.3655, 0.25, 0.9197], ["S", "4c", 0.3714, 0.25, 0.2498], ["S", "4c", 0.3789, 0.25, 0.5813]], "relaxed_in": "r²SCAN", "before_relaxation": {"source": "a calculated one from the Alexandria database", "space_group": "Pnma", "cell": {"a": 7.384, "b": 5.204, "c": 11.13}, "sites": [["Mg", "4c", 0.1212, 0.25, 0.0838], ["Sc", "4c", 0.1174, 0.25, 0.4184], ["Sc", "4c", 0.1216, 0.25, 0.7453], ["S", "4c", 0.3645, 0.25, 0.92], ["S", "4c", 0.371, 0.25, 0.2497], ["S", "4c", 0.3789, 0.25, 0.5813]]}}, "values": {"formation_energy_eV_per_atom": -1.907, "energy_above_hull_meV_per_atom": 67, "cohesive_energy_eV_per_atom": 5.01, "band_gap_eV": 0.0, "states_at_fermi_level_per_eV_per_atom": 0.36, "unenhanced_sommerfeld_coefficient_mJ_per_K2_per_mol_of_atoms": 0.85, "density_g_per_cm3": 3.29, "volume_Å3_per_atom": 17.69, "magnetic_order": "none", "dimensions_of_bonding": 3, "is_polar": false, "nearest_neighbours_Å": {"Mg–S": 2.55, "Sc–S": 2.58}, "neighbours": {"Mg": "6 S at 2.55 to 2.61 Å [MgS₆ octahedron]", "Sc1": "6 S at 2.58 to 2.65 Å [ScS₆ octahedron]", "Sc2": "6 S at 2.60 to 2.64 Å [ScS₆ octahedron]", "S1": "1 Mg at 2.55 Å and 5 Sc at 2.58 to 2.64 Å", "S2": "4 Sc (3 at 2.60 and 1 at 2.65 Å) and 2 Mg at 2.61 Å", "S3": "3 Mg (1 at 2.56 and 2 at 2.60 Å) and 3 Sc (1 at 2.62, 1 at 2.63 and 1 at 2.64 Å)"}, "shortest_distances_of_other_pairs_Å": {"Sc–Sc": 3.6, "Mg–Sc": 3.65, "Mg–Mg": 3.66}, "lowest_mixture_of_other_formulas": [{"formula": "ScS", "space_group": "P6_3/mmc", "share_of_atoms": 0.667, "formation_energy_eV_per_atom": -2.123, "structure_is_by_analogy": true}, {"formula": "MgS", "space_group": "Fm-3m", "share_of_atoms": 0.333, "formation_energy_eV_per_atom": -1.677, "structure_is_from": "the Materials Project"}], "energy_above_that_mixture_meV_per_atom": 67}, "notes_on_the_results": {"notes": ["Through its 6 S, Mg shares edges with 2 Mg and 10 Sc, and corners with 4 Mg (Mg–S–Mg 179 to 180°) and 2 Sc. Through its 6 S, Sc1 shares edges with 5 Mg and 7 Sc, and corners with 6 Sc (Sc–S–Sc 174 to 179°). Through its 6 S, Sc2 shares edges with 5 Mg and 7 Sc, and corners with 2 Mg and 4 Sc (Sc–S–Sc 176 to 177°).", "Another structure of this formula, one from OQMD in space group P-3m1, lies 44 meV per atom below the crystal. That structure has a formation energy of −1.951 eV per atom and 17.8 Å³ per atom, and is listed with 6 atoms in its primitive cell. On its own mesh of k-points, that structure's gap is zero in r²SCAN.", "No lower state came from starting with parallel spins."]}, "run_times": {"relaxation_and_ground_state": ["The learned potential PET-MAD, first guess at the structure, which DFT may not use (24 atoms): 13 s on 4 vCPUs (AMD EPYC).", "r²SCAN single point, 2 runs (24 atoms): 21 s (80 k-points, light settings) and 44 s (24 k-points, spin-polarised) on 4 vCPUs (Intel Xeon).", "r²SCAN single point, 3 runs (24 atoms): from 14 s (80 k-points, spin-polarised, light settings) to 18 s (210 k-points) on 16 vCPUs (Intel Xeon), summing to 48 s.", "r²SCAN relaxation (24 atoms, 96 k-points, 4 steps): 18 s on 16 vCPUs (Intel Xeon).", "r²SCAN single point with band energies (24 atoms, 108 k-points, bands at 127 k-points): 24 s on 16 vCPUs (Intel Xeon).", "Together these used 29 vCPU-minutes."]}}